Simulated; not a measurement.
{"formula": "V4MnFe3", "space_group": "P4/mmm", "property": "relaxed structure and formation energy", "method": {"name": "r²SCAN", "program": "dft", "known_error": "On magnetic metals in our tests, it missed measured formation enthalpies by 0.08 eV per atom and volumes by 2% on average. Its competing phases and elements may have used any of our builds. Put on one zero, their energies agreed within 0.13 meV per atom in nine of ten, but about one magnetic run in fifty ended in another state."}, "notes": ["A learned potential took the relaxation's first steps, and DFT finished it. No distortion of lower symmetry was looked for, except any that an order of spins or orbitals brings, so the crystal may be unstable against one.", "The hull is built from a list of measured and predicted phases of these elements, in the same method. Most of those were relaxed by a learned potential and then loosely by DFT, which in a few left the potential's cell as it was.", "In our tests the cohesive energies of 22 transition metals missed by 0.4 eV per atom on average, and a compound carries its elements' errors in proportion.", "The states at the Fermi level are averaged over about 0.1 eV.", "A label such as V1 counts that element's sites, in the structure's order.", "The formation energy is relative to bcc V, antiferromagnetic δ-Mn (lower in r²SCAN than its usual form) and ferromagnetic bcc Fe.", "Our list of phases has no other structure of this formula, so none was compared.", "r²SCAN puts the magnetic metals Cr, Fe and Co too low in energy beside many of their compounds, so one that has been made can seem unstable, most of all where that element is among its competing phases. In our tests, the formation energies of CoSb, Co₂P, Zr₂Co, HfCo₂, FeGe, FeSi and Cr₃Si lay about 0.1 to 0.2 eV per atom above measured ones, but those of Pt's alloys with Cr or Fe (CrPt₃, FePt, FePt₃ and Fe₃Pt) lay about as far below.", "r²SCAN can give a metal moments that are too large, or that the real one lacks, and can choose the wrong order.", "r²SCAN's large moments on V made several metals' volumes over 5% too large in our tests."], "structure": {"cell": {"a": 2.963, "c": 11.866}, "sites": [["V", "2g", 0, 0, 0.1282], ["V", "2g", 0, 0, 0.3761], ["Mn", "1c", 0.5, 0.5, 0], ["Fe", "1d", 0.5, 0.5, 0.5], ["Fe", "2h", 0.5, 0.5, 0.2502]], "relaxed_in": "r²SCAN", "before_relaxation": {"source": "a calculated one from the Alexandria database", "space_group": "P4/mmm", "cell": {"a": 2.872, "c": 11.517}, "sites": [["V", "2g", 0, 0, 0.1234], ["V", "2g", 0, 0, 0.3747], ["Mn", "1c", 0.5, 0.5, 0], ["Fe", "1d", 0.5, 0.5, 0.5], ["Fe", "2h", 0.5, 0.5, 0.2489]]}}, "values": {"formation_energy_eV_per_atom": -0.102, "energy_above_hull_meV_per_atom": 36, "cohesive_energy_eV_per_atom": 4.59, "band_gap_eV": 0.0, "states_at_fermi_level_per_eV_per_atom": 0.53, "unenhanced_sommerfeld_coefficient_mJ_per_K2_per_mol_of_atoms": 1.25, "density_g_per_cm3": 6.79, "volume_Å3_per_atom": 13.02, "magnetic_order": "ferrimagnetic", "kind_of_order_is_decided_in_this_method": true, "net_moment_μB_per_formula_unit": 2.65, "dimensions_of_bonding": 3, "is_polar": false, "nearest_neighbours_Å": {"V–Fe": 2.55, "V–Mn": 2.59}, "neighbours": {"V1": "4 Fe at 2.55 Å, 4 Mn at 2.59 Å and 6 V (1 at 2.94, 4 at 2.96 and 1 at 3.04 Å)", "V2": "8 Fe (4 at 2.56 and 4 at 2.57 Å) and 6 V (2 at 2.94 and 4 at 2.96 Å)", "Mn": "8 V at 2.59 Å, 4 Mn at 2.96 Å and 2 Fe at 2.97 Å", "Fe1": "8 V at 2.56 Å and 6 Fe at 2.96 Å", "Fe2": "8 V (4 at 2.55 and 4 at 2.57 Å), 5 Fe at 2.96 Å and 1 Mn at 2.97 Å"}, "lowest_mixture_of_other_formulas": [{"formula": "VFe2", "space_group": "I4/mmm", "share_of_atoms": 0.45, "formation_energy_eV_per_atom": -0.127, "structure_is_by_analogy": true}, {"formula": "V3Fe", "space_group": "P4/mmm", "share_of_atoms": 0.3, "formation_energy_eV_per_atom": -0.085, "structure_is_by_analogy": true}, {"formula": "VMn", "space_group": "Pm-3m", "share_of_atoms": 0.25, "formation_energy_eV_per_atom": -0.224, "structure_is_from": "the Materials Project"}], "energy_above_that_mixture_meV_per_atom": 36}, "notes_on_the_results": {"notes": ["The relaxed crystal is itself among the listed phases, one from Alexandria."]}, "run_times": {"relaxation_and_ground_state": ["The learned potential PET-OMat, first guess at the structure, which DFT may not use (8 atoms): 7 s on 4 vCPUs (AMD EPYC).", "r²SCAN single point (8 atoms, 98 k-points, spin-polarised): 25 s on 4 vCPUs (AMD EPYC).", "r²SCAN relaxation, 3 runs (spin-polarised): from 17 s (8 atoms, 392 k-points, 9 steps) to 31 s (16 atoms, 210 k-points, 7 steps) on 16 vCPUs (AMD EPYC), summing to 69 s.", "r²SCAN single point, 79 runs: from 8 s (8 atoms, 288 k-points, light settings) to 52 s (16 atoms, 144 k-points, spin-polarised, light settings) on 4 vCPUs (AMD EPYC), summing to 31 min.", "r²SCAN single point (16 atoms, 144 k-points, spin-polarised, light settings): 13 s on 16 vCPUs (AMD EPYC).", "r²SCAN single point with band energies (8 atoms, 864 k-points, bands at 207 k-points, spin-polarised): 16 s on 16 vCPUs (AMD EPYC).", "Together these used 2.6 vCPU-hours."]}}